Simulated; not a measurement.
{"step": "Si3H8* → SiH3SiH2* + SiH3*", "covered_by": "Si*, 18 in the cell, or 14.5 a nm²", "face": "tetragonal WSi₂(112)", "about": "Part of a network of reactions for the thermal atomic layer deposition of WSi2 on itself. The slab was cut from the crystal at rev-vdW-DF2's lattice (a = 3.226, c = 7.858 Å), and is 8.4 Å thick, with its lowest 57% of atoms held and Si outermost. In rev-vdW-DF2 it had the lowest surface energy of 19 endings of 9 low-index faces that aren't polar, each in its smallest cell, at chemical potentials midway between those of the film's equilibria with its two neighbouring solids. In rev-vdW-DF2's tests of this slab with Cl, CO and an adatom, a finer k-mesh than the energies' moved an energy of adsorption by up to 0.005 eV (0.3%), a wider cell (where the site was the same) by 0.04 eV (2.4%), and more held layers by 0.09 eV (5.5%), where the percentages are of those energies' mean size. Its outer atoms shift off their symmetric places, in patterns that lie within 0.02 eV a cell of one another. The film is taken to be this form of the crystal, though it may grow in another, or be amorphous.", "method": "Plane-wave PAW DFT in our DFT code. rev-vdW-DF2 made the structures and vibrations, from starts that learned potentials proposed, and r²SCAN+rVV10, optB88-vdW and RPBE are single points on those structures. optB88-vdW is close kin to rev-vdW-DF2, so their agreement shows little. RPBE has no dispersion, so it binds large fragments too weakly, to the slab and to each other. A star marks what is adsorbed. Energies are electronic, with no zero-point energy unless they say so. PET-MAD ran with D3 dispersion. The slab is W24Si60, with its lowest 48 atoms held, in a cell of 1.24 nm² by 30 Å, with a dipole correction. Its k-mesh is 2×2 shifted for structures and 3×3 for energies, which are extrapolated from a Gaussian smearing of 0.2 eV. Each energy had a search for lower electronic states. rev-vdW-DF2's also tested for a magnet, and the other methods have spin only where it found one. In a bond or a structure the slab's atoms are marked (s) and the layer's (l), and z is from the slab's highest atom under the layer alone. Atoms count as bonded within 1.22 times the sum of their covalent radii plus 0.1 Å, and hollows of different stacking aren't told apart. Wavenumbers are with the slab held still, so by the reduced mass the stretch of a bond to one of its atoms is too low, by up to about half where that atom is much the lighter. The layer is held still too, so the stretch of a heavy atom's bond to one of its light atoms can be several times too low. The layer serves as the surface. Its atoms stay near their places in the lowest arrangement found in which all touch the slab, and none of the slab's moves by over about 1.8 Å. Each energy is taken against that layer alone. Whatever the equation names is added to the whole layer. Whether such a layer would form, or last at a process's temperature, isn't tested here. Each reactant and product is at its lowest found, in a cell of its own with the whole layer. But Si3H8* was sought by landing the free molecule, so a lower form may lie behind a barrier. A path may pass through such a form, and the values still count from the given one.", "the_layer_alone_in_rev-vdW-DF2": {"copies_by_their_bonds": {"Si to 1 Si": 7, "Si to 2 Si and 1 W": 6, "Si to 2 Si": 2, "Si to 1 Si and 1 W": 1, "Si to 3 Si and 1 W": 1, "Si to 3 Si": 1}, "contacts_of_bonding_length_between_copies": {"Si–Si": 27}, "it_rebuilds_the_face": "It moves atoms of the slab by up to about 1.4 Å."}, "search": "The learned potential PET-MAD began 36 scans and 80 guesses with the bonds half made, and refined the lowest. DFT tried 2 of its lowest paths, and a lower one may exist. Moves between sites are taken to be faster than the step.", "known_errors": ["Against 15 barriers of small molecules on Ru, Rh, Ir and NiAl, derived from measurements (three are those of functionals that match molecular beams, one of them RPBE), the mean absolute error was 0.41 eV (46% of the mean size) in rev-vdW-DF2, 0.50 (55%) in r²SCAN+rVV10, 0.35 (39%) in optB88-vdW and 0.16 (18%) in RPBE. On average rev-vdW-DF2 put the 7 from the gas 0.56 eV (77%) too low, the 5 splittings on the surface 0.29 eV (31%) too low and the 3 recombinations 0.28 eV (22%) too high. In rev-vdW-DF2, 29 differences between them of over 0.2 eV (0.87 on average) were 58% off, and 86% had the right sign. So rev-vdW-DF2 missed our pass mark (0.2 eV and 25%, with differences under 50% off and 85% right in sign). RPBE met it. Trends between faces are barely tested. No measured case had a halogen, a precursor or a large ligand, or was on Mo or a silicide.", "That check is of clean faces. Among spectators only two values were checked, water's binding among O on Ru and CO's barrier to burning among O on Rh (with 0.44 of a layer, against the measured 0.5), and the mean absolute error was 0.18 eV (20% of the mean size) in rev-vdW-DF2, 0.33 (37%) in r²SCAN+rVV10, 0.18 (21%) in optB88-vdW and 0.27 (30%) in RPBE. These are too few for a pass.", "A lower arrangement may exist. A fragment that is no step's reactant has seldom had such a start.", "Of 161 random states and tops on covered faces, a search twice as long from another seed found one lower by over 0.1 eV for 29 (18%), by 1.12 eV at most, and only a higher one for 25. It found one for 1 of the 2 that had none.", "In 14 random cases with no spin in the narrower cells, VASP's r²SCAN+rVV10 gave the saddles' heights over their two ends within 0.008 eV of this program's on average (1.0% of their mean size), and 0.04 eV at worst."], "outcome": "The top is a saddle that was converged on DFT's forces, with a negative curvature along its mode. DFT relaxations from its two sides gave the structures before and after it. Those could stop at 0.05 eV/Å, so either may be a shelf and no true minimum.", "top_above_the_reactants_eV": {"covered": {"rev-vdW-DF2": 0.96, "r²SCAN+rVV10": 0.97, "optB88-vdW": 1.13, "RPBE": 1.28, "range": "0.32 eV, 29% of their mean size (0.17 eV without RPBE)"}, "clean": {"rev-vdW-DF2": 0.51, "r²SCAN+rVV10": 0.44, "optB88-vdW": 0.62, "RPBE": 0.73}}, "top_above_the_free_molecule_eV": {"clean": {"rev-vdW-DF2": -0.04, "r²SCAN+rVV10": -0.08, "optB88-vdW": -0.02, "RPBE": 1.01}}, "top_above_the_products_eV": {"covered": {"rev-vdW-DF2": 2.38, "r²SCAN+rVV10": 2.57, "optB88-vdW": 2.79, "RPBE": 2.59, "range": "0.41 eV, 16% of their mean size (0.41 eV without RPBE)"}}, "rates": {"about": "By transition-state theory, at kT/h over the highest in free energy of the top and the two sides, with no tunnelling, diffusion or count of equivalent paths. Where two fragments meet, a constant is per site, and is to be multiplied by both coverages. The adsorbate's atoms vibrate harmonically on a rigid slab, with imaginary modes and those under 50 cm⁻¹ raised to that, which understates the entropy of what is loosely bound. They leave out the layer's own vibrations and the entropy of its arrangements.", "°C": [200, 300, 400], "forward": {"rev-vdW-DF2_zero_point_change_to_the_top_eV": -0.02, "rev-vdW-DF2_prefactor_over_the_top_at_300_°C_per_s": "3.3e+11", "log10_rate_constant_per_s": {"rev-vdW-DF2": [1.5, 3.3, 4.5], "r²SCAN+rVV10": [1.4, 3.1, 4.4], "optB88-vdW": [-0.3, 1.8, 3.2], "RPBE": [-1.9, 0.4, 2.1], "range": [3.4, 2.9, 2.4], "range_without_RPBE": [1.8, 1.5, 1.3]}}}, "in_rev-vdW-DF2": {"apart": {"Si3H8*": "no bond to the slab", "SiH3SiH2*": "Si to 1 Si", "SiH3*": "Si to 1 Si"}, "along_the_path": {"before": {"eV_against_the_top_on_the_structures_mesh": -1.01, "parting_Si1–Si5_Å": 2.35, "bonded": "no bond to the slab"}, "top": {"eV_against_the_top_on_the_structures_mesh": 0.0, "parting_Si1–Si5_Å": 2.54, "bonded": "Si to 1 Si (×2)"}, "after": {"eV_against_the_top_on_the_structures_mesh": -0.79, "parting_Si1–Si5_Å": 3.31, "bonded": "Si to 1 Si (×2)"}}, "at_the_top": {"bonds_to_the_slab_Å": {"Si1–Si(l)": [2.81], "Si5–Si(l)": [2.7]}, "own_bonds_Å": {"Si1–H2": 1.5, "Si1–H3": 1.5, "Si1–H4": 1.49, "Si1–Si5": 2.54, "Si5–H6": 1.49, "Si5–H7": 1.51, "Si5–Si8": 2.35, "Si8–H9": 1.49, "Si8–H10": 1.5, "Si8–H11": 1.49}, "bader_charge_e": 0.04, "bader_charges_e": {"Si1": 1.92, "Si5": 1.15, "Si8": 2.05}, "work_function_eV": {"the_layer_alone": 4.77, "with_it": 4.35}, "wavenumbers_cm-1": "153i 54 61 67 98 130 134 137 245 260 375 414 438 459 483 503 567 613 800 832 840 892 900 906 913 2038 2054 2096 2117 2137 2144 2151 2161", "structure_Å": "Si1 0.00 0.00 4.04; H2 0.01 -0.49 5.46; H3 1.42 -0.16 3.58; H4 -0.40 1.44 3.99; Si5 -2.18 -1.30 3.90; H6 -3.38 -1.22 3.02; H7 -2.45 -0.30 5.00; Si8 -1.78 -3.41 4.86; H9 -1.39 -4.41 3.82; H10 -0.65 -3.25 5.84; H11 -2.99 -3.88 5.59; Si(l) -0.60 -1.48 1.73"}}, "notes": ["Si3H8* is taken as it lands from the gas, with no full bond from its Si to the slab. A form with one may be much lower, and may be the one in which it lands on another face.", "In RPBE the reactant lies above the free molecule at this structure, so barriers and rates from that state mean little there."], "doubts": ["Some of these results are doubtful; see the notes after them."], "notes_on_the_results": {"doubts": ["Si3H8* moves an atom of the slab or the layer by 1.23 Å, so it doesn't simply lie on the face as that was cut.", "In rev-vdW-DF2 3 of 6 starts of Si3H8* didn't stay as they were. The lowest of those moved an atom of the surface by 1.8 Å, 0.38 eV above the given state.", "In rev-vdW-DF2 3 of 5 starts of SiH3SiH2* didn't stay as they were. The lowest of those moved an atom of the surface by 1.7 Å, 0.25 eV above the given state.", "SiH3* moves distant atoms of the slab or the layer by up to 0.58 Å, so its energy may include a change of the face itself."]}, "run_times": ["a search for a fragment's layers with the learned potential PET-MAD (113 atoms): 3,032 s on 16 vCPUs (AMD EPYC).", "anneals by molecular dynamics, and relaxations with a learned potential, and not DFT (102 atoms): 103 s on one shared H100.", "relaxations with a learned potential, and not DFT (102 atoms): 2 s on one shared H100.", "rev-vdW-DF2 relaxation of a slab in our DFT code, 5 runs (102 atoms): 54 to 135 s each on 16 vCPUs (AMD EPYC).", "rev-vdW-DF2 single point on a slab in our DFT code, with a search for lower electronic states, 4 runs (102 to 113 atoms): 35 to 361 s each on 16 vCPUs (AMD EPYC, Intel Xeon).", "a search for a fragment's poses with the learned potential PET-MAD (113 atoms): 778 s on 16 vCPUs (AMD EPYC).", "a search for a step's saddles with the learned potential PET-MAD (113 atoms): 3,640 s on 16 vCPUs (Intel Xeon).", "rev-vdW-DF2 search for a saddle and its ends in our DFT code, with the learned potential PET-MAD choosing the steps (113 atoms): 1,337 s on 16 vCPUs (Intel Xeon).", "r²SCAN+rVV10 single point on a slab in our DFT code, with a search for lower electronic states, 2 runs (102 to 113 atoms): 143 to 458 s each on 16 vCPUs (AMD EPYC, Intel Xeon).", "optB88-vdW single point on a slab in our DFT code, with a search for lower electronic states, 2 runs (102 to 113 atoms): 47 to 178 s each on 16 vCPUs (AMD EPYC, Intel Xeon).", "RPBE single point on a slab in our DFT code, with a search for lower electronic states, 2 runs (102 to 113 atoms): 33 to 34 s each on 16 vCPUs (AMD EPYC).", "rev-vdW-DF2 force constants of an adsorbate by finite differences in our DFT code, 2 runs (113 atoms): 456 to 2,137 s each on 16 vCPUs (AMD EPYC, Intel Xeon)."]}